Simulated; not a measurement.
{"formula": "Co3(PO4)2·H2O", "space_group": "P2_1/c", "property": "effective masses", "method": {"name": "r²SCAN+U without spin–orbit coupling or phonons, as the bare bands' conductivity masses, averaged over each edge's carriers at 300 K", "program": "The DFT code and BoltzTraP2 26.3.1"}, "notes": ["A carrier's mass is the harmonic mean over directions.", "The distance to the next band is the least at one k-point, among the states within 0.1 eV of the edge.", "The moments are held in their order, which a real crystal may have lost at 300 K. Another order, even of nearly the same energy, can halve or double a heavy mass.", "Values are capped at 50 mₑ. A heavier mass is only rough, and the interpolation's noise can make it far too light.", "These masses can depend strongly on the U, and with the same U two codes differed by a quarter in one of our tests. Real carriers in such a crystal may hop as small polarons, which are left out.", "Coordinates of k are in the reciprocal axes of the conventional cell.", "The remaining notes are on the crystal's structure and ground state.", "In our tests on oxides, the gap in r²SCAN with a U missed measured ones by 0.5 eV on average, and was about as often too wide as too narrow.", "r²SCAN+U can choose the wrong magnetic order, or give one to a crystal that really has none."], "caution": "Some of these results are doubtful; see the notes after them.", "values": {"electron_mass_mₑ": "over 50", "electron_masses_by_direction_mₑ": {"along b": 27, "along a": "over 50", "normal to the ab plane": "over 50"}, "electron_density_of_states_mass_mₑ": 13, "effective_density_of_conduction_states_at_300_K_per_cm3": 1.1e+21, "conduction_bottom_at": "zone-boundary point k = (0.5, 0.5, 0)", "distance_to_the_next_conduction_band_of_its_spin_eV": 0.1, "hole_mass_mₑ": 27, "hole_masses_by_direction_mₑ": {"along b": 13, "along a": 38, "normal to the ab plane": "over 50"}, "hole_density_of_states_mass_mₑ": 12, "effective_density_of_valence_states_at_300_K_per_cm3": 9.9e+20, "valence_top_at": "zone-boundary point k = (0, 0, 0.5)", "distance_to_the_next_valence_band_of_its_spin_eV": 0.0}, "structure": {"cell": {"a": 8.736, "b": 4.881, "c": 16.818, "beta": 95.88}, "sites": [["Co", "4e", 0.068, 0.2108, 0.3468], ["Co", "4e", 0.168, 0.295, 0.0582], ["Co", "4e", 0.4347, 0.5075, 0.3234], ["H", "4e", 0.4122, 0.702, 0.0669], ["H", "4e", 0.429, 0.0526, 0.4078], ["P", "4e", 0.1844, 0.7088, 0.4458], ["P", "4e", 0.2643, 0.0172, 0.2211], ["O", "4e", 0.0383, 0.6479, 0.9024], ["O", "4e", 0.1138, 0.64, 0.711], ["O", "4e", 0.1406, 0.0992, 0.9525], ["O", "4e", 0.2164, 0.675, 0.0305], ["O", "4e", 0.2468, 0.2422, 0.2855], ["O", "4e", 0.3099, 0.1599, 0.1446], ["O", "4e", 0.3181, 0.7489, 0.397], ["O", "4e", 0.4046, 0.6684, 0.7453], ["O", "4e", 0.4788, 0.2317, 0.4159]], "relaxed_in": "r²SCAN+U (U = 2.3 eV on Co)", "starting_structure": "a measured one from the Crystallography Open Database"}, "ground_state": {"method": "r²SCAN+U", "program": "dft", "energy_above_hull_meV_per_atom": 12, "magnetic_order": "antiferromagnetic"}, "notes_on_the_results": {"notes": ["Electrons, whose edge lies at the zone-boundary point k = (0.5, 0.5, 0): 27.4 mₑ along b, 460 along a and 2600 normal to the ab plane, with a harmonic mean of 77. Their density-of-states mass, with all bands and valleys, is 12.5 mₑ. At the edge's own wavevector, the next band of its spin lies 0.11 eV higher. Among the states within 0.1 eV of the edge, that vertical distance falls to about 0.10 eV.", "Holes, whose edge lies at the zone-boundary point k = (0, 0, 0.5): 13.1 mₑ along b, 37.6 along a and 150 normal to the ab plane, with a harmonic mean of 27.4. Their density-of-states mass, with all bands and valleys, is 11.6 mₑ. At the edge's own wavevector, the next band of its spin lies 0.02 eV lower. Among the states within 0.1 eV of the edge, that vertical distance falls to zero."], "on_the_method": {"known_error": "We have no test on magnets or on bands as narrow as its electrons' and holes', whose masses depend strongly on the functional and the U, and whose real carriers often hop as small polarons."}}, "run_times": {"this_property": ["r²SCAN+U single point with band energies, 7 runs (64 atoms, 70 k-points, spin-polarised): from 89 s (bands at 1 k-point) to 4.9 min (bands at 160 k-points) on 16 vCPUs (AMD EPYC), summing to 25 min.", "BoltzTraP2, band interpolation and Boltzmann transport (64 atoms, 38 bands, 43 irreducible k-points): 6 s on 4 vCPUs (AMD EPYC).", "Together these used 6.6 vCPU-hours."]}}